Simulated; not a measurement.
{"material": "amorphous SiO₂/largely crystalline HfO₂ with an oxide layer of 75% La and 25% Li", "family": "dipole layers between amorphous silica and largely crystalline hafnia", "design": {"dopant": "La", "codopant": "Li", "share": 25}, "added_cations_1e14_per_cm2": {"La": 5.44, "Li": 1.81}, "method": "Learned potentials made this structure. NEP89 quenched the two films, and PET-MAD relaxed them, and then, with every mass set to 25 u, melted the middle of the stack at 5000 K, held it at 3200 K for 4.5 ps, cooled it to 1400 K in 9 ps and then to 100 K, and relaxed it. r²SCAN at 500 eV (PAW, Γ point, dipole correction) then relaxed it for up to 12 steps, towards 0.12 eV/Å. Atoms tagged 0 stayed where the potentials put them, and those tagged 2 moved as one body. The undoped stacks' and crystalline oxides' values were calculated beforehand in the DFT code, with the same PAW files. A threshold shift is the vacuum step of a blank, which is the same stack with a layer of HfO₂, less this stack's.", "check_against_measurements": "This method missed its check: for six elements, differences between mean shifts were 0.32 V off, where 0.25 was allowed and predicting no change gives 0.44. That supports a large change's direction, and not its size. The other quantities are unchecked. No measured shift was compared for Li.", "limits": "There is no silicon channel, gate metal or fixed charge, and the layer was put at the interface by hand. The potentials have no explicit long-range electrostatics. PET-MAD's energies favour large dipoles more than r²SCAN's do, so it probably exaggerates differences between layers. The slab's free faces can set its gap. The melt's height is fixed by an assumed volume for each oxide, which the added thickness mostly repeats.", "note": "This is one small glass. Its step scatters from glass to glass by 0.6 to 1.2 V, depending on the layer, so only the mean of many is a prediction. A state's shares are as the DFT code divides it among the atoms, and another division would give other shares.", "zero_of_the_shifts": "The blank only adds HfO₂ to HfO₂, which should shift nothing, yet its vacuum step lies 0.26 ± 0.05 V from that of the stack with no layer, for an unknown cause. So the zero of these shifts is unsure by about that much, and those from the blank were mostly more negative than the measured ones.", "threshold_shift_of_all_cells_V": {"mean": -0.738, "standard_error": 0.068, "cells": 127, "mean_from_the_stack_with_no_layer": -0.471}, "r2SCAN": {"vacuum_step_hafnia_less_silica_eV": 0.197, "slab_gap_eV": 4.089, "highest_filled_state_shares": {"O": 0.95, "Si": 0.0, "Hf": 0.04, "La": 0.01, "Li": 0.0}, "lowest_empty_state_shares": {"O": 0.64, "Si": 0.24, "Hf": 0.01, "La": 0.1, "Li": 0.01}, "threshold_shift_V": -1.841, "largest_force_left_eV_per_angstrom": 0.064, "dopants": {"La": {"effective_coordination_number": 5.24, "oxygen_bond_angstrom": 2.418, "share_of_its_oxygens_on_Si": 0.46, "share_of_its_oxygens_on_Hf": 0.58}, "Li": {"effective_coordination_number": 3.2, "oxygen_bond_angstrom": 1.956, "share_of_its_oxygens_on_Si": 0.43, "share_of_its_oxygens_on_Hf": 0.57}}, "Si_O_Si_bridges": 42, "oxygens_on_one_Si": 12, "O_O_bonds": 0}, "structure_from_the_learned_potentials": {"cell_angstrom": [10.5, 10.5, 29.0], "elements": "O O O O O O Si Si Si O O O Si O Si Si Si Si O O O O O Si O O O Si O O Si O O O Si O O O Si O O Si O O O O O Si Si O Si O O O O O Si O O Si O Si O Si Si Si O O Si O O O O Hf Hf O Hf Hf O O Hf O O O Hf O O O O O O O Hf O Hf O O O O O Hf Hf O O O Hf Hf Hf O Hf O Hf O O O Hf O Hf O O O O O Hf O O O O O Hf O O Hf O Hf O O O Hf O O Hf Hf O O O O O La O La O O La O La La Li O O La Li", "tags": "110011000000110100011000011101011011011011000001000010111000010101010111122221121222212121222121212221222112111121121212212111122212111111112212111111111111111111", "positions_angstrom": [[3.425, 7.205, 13.43], [3.384, 4.836, 10.381], [2.245, 6.961, 6.002], [9.739, 0.756, 5.216], [1.582, 0.899, 11.146], [5.494, 10.369, 10.683], [4.377, 3.445, 6.784], [8.325, 4.834, 6.564], [2.793, 5.748, 6.931], [3.972, 4.904, 6.152], [1.731, 2.239, 8.854], [9.006, 8.667, 5.544], [4.541, 8.22, 14.153], [5.179, 9.123, 12.94], [6.05, 4.673, 8.792], [6.298, 9.477, 11.78], [5.438, 9.182, 6.62], [8.047, 7.608, 6.341], [8.058, 1.578, 6.987], [3.537, 0.518, 9.252], [3.384, 7.33, 10.784], [2.16, 9.079, 7.753], [0.265, 2.458, 6.792], [9.608, 6.411, 8.575], [4.755, 3.789, 8.344], [6.864, 4.001, 10.016], [2.9, 4.301, 12.979], [0.921, 9.912, 11.37], [3.973, 8.956, 5.945], [7.501, 2.592, 12.213], [6.451, 1.424, 6.864], [7.382, 10.45, 12.435], [3.714, 2.364, 14.876], [10.213, 9.863, 7.423], [6.928, 4.033, 11.692], [3.508, 2.42, 11.097], [1.187, 9.284, 5.345], [5.503, 6.121, 9.402], [5.315, 2.21, 15.345], [9.506, 5.06, 7.677], [9.314, 6.164, 10.083], [3.755, 3.951, 11.698], [5.422, 9.258, 8.263], [1.712, 4.614, 7.402], [3.032, 2.526, 6.67], [6.487, 8.022, 6.214], [5.645, 2.652, 6.152], [3.87, 6.218, 9.73], [9.346, 2.083, 6.126], [3.34, 6.514, 8.243], [2.411, 8.58, 6.217], [6.914, 4.845, 7.411], [8.814, 1.138, 14.163], [8.411, 7.38, 7.95], [0.506, 9.391, 9.905], [10.269, 9.805, 12.436], [2.597, 1.575, 10.04], [0.404, 7.352, 8.346], [8.251, 6.157, 5.627], [1.647, 2.975, 7.425], [6.047, 0.08, 6.061], [2.439, 7.509, 12.132], [5.942, 1.275, 8.397], [7.508, 1.351, 13.27], [10.173, 9.781, 5.802], [5.099, 0.118, 9.163], [8.738, 3.546, 5.642], [6.983, 8.226, 11.085], [0.667, 8.96, 8.367], [6.081, 1.441, 14.108], [2.245, 9.158, 12.022], [5.149, 1.16, 16.547], [9.122, 1.582, 19.953], [2.1, 4.497, 22.252], [9.097, 4.491, 22.258], [0.348, 0.356, 21.96], [0.354, 7.081, 23.353], [7.089, 8.094, 19.634], [5.596, 9.599, 20.117], [7.352, 5.606, 21.973], [9.131, 0.14, 18.219], [7.352, 0.357, 21.967], [5.603, 5.937, 23.784], [0.333, 3.077, 21.769], [3.85, 1.828, 23.353], [9.147, 9.179, 19.815], [2.098, 0.688, 23.77], [2.383, 6.908, 16.696], [5.597, 3.125, 23.738], [2.13, 9.459, 20.224], [2.109, 8.381, 23.716], [3.868, 8.33, 21.765], [0.345, 1.829, 23.352], [3.588, 4.278, 17.945], [3.858, 7.083, 23.353], [0.074, 6.485, 18.771], [9.104, 8.378, 23.73], [0.408, 4.017, 18.037], [2.104, 5.941, 23.776], [2.092, 3.127, 23.719], [5.604, 9.742, 22.249], [0.59, 8.231, 19.611], [9.1, 0.683, 23.778], [3.853, 0.357, 21.958], [5.608, 8.379, 23.728], [7.315, 2.745, 19.614], [5.59, 0.212, 18.205], [5.603, 4.492, 22.261], [2.408, 7.035, 19.413], [3.813, 3.182, 19.64], [7.466, 3.975, 18.105], [1.93, 5.446, 18.225], [5.595, 0.682, 23.776], [0.939, 8.517, 15.089], [5.302, 1.777, 19.431], [7.348, 1.829, 23.36], [3.671, 9.308, 14.993], [9.099, 9.742, 22.251], [7.414, 1.16, 18.2], [9.107, 5.935, 23.782], [3.858, 3.078, 21.772], [5.389, 7.06, 19.504], [3.856, 5.605, 21.968], [2.237, 8.85, 16.571], [1.824, 4.54, 15.85], [5.643, 4.175, 20.176], [1.296, 0.612, 14.945], [9.091, 3.126, 23.736], [7.346, 3.076, 21.775], [2.102, 9.746, 22.245], [10.469, 1.5, 17.82], [0.35, 5.603, 21.967], [3.855, 8.361, 19.681], [0.775, 9.242, 17.899], [0.29, 2.704, 19.638], [9.15, 4.187, 20.084], [9.256, 5.896, 16.22], [3.86, 9.422, 17.918], [9.084, 5.156, 18.131], [7.811, 6.688, 18.447], [0.348, 8.328, 21.767], [7.356, 7.082, 23.36], [9.971, 9.963, 14.569], [7.358, 8.327, 21.77], [5.785, 3.716, 15.544], [6.93, 9.148, 17.937], [5.509, 7.273, 14.988], [8.951, 8.147, 14.222], [3.068, 0.651, 13.533], [1.022, 6.831, 12.383], [4.013, 4.971, 14.98], [2.065, 4.376, 20.132], [7.731, 5.252, 12.318], [7.704, 7.718, 16.104], [5.322, 4.105, 12.119], [1.78, 2.339, 16.654], [8.917, 7.2, 12.027], [6.056, 5.374, 18.818], [9.026, 9.808, 16.359], [2.221, 2.012, 19.096], [0.586, 6.249, 14.87], [6.764, 7.662, 9.316]]}, "structure_after_r2SCAN": {"cell_angstrom": [10.5, 10.5, 29.0], "elements": "O O O O O O Si Si Si O O O Si O Si Si Si Si O O O O O Si O O O Si O O Si O O O Si O O O Si O O Si O O O O O Si Si O Si O O O O O Si O O Si O Si O Si Si Si O O Si O O O O Hf Hf O Hf Hf O O Hf O O O Hf O O O O O O O Hf O Hf O O O O O Hf Hf O O O Hf Hf Hf O Hf O Hf O O O Hf O Hf O O O O O Hf O O O O O Hf O O Hf O Hf O O O Hf O O Hf Hf O O O O O La O La O O La O La La Li O O La Li", "tags": "110011000000110100011000011101011011011011000001000010111000010101010111122221121222212121222121212221222112111121121212212111122212111111112212111111111111111111", "positions_angstrom": [[3.62, 7.32, 13.356], [3.455, 4.902, 10.401], [2.245, 6.961, 6.002], [9.739, 0.756, 5.216], [1.584, 0.956, 11.137], [5.545, 10.42, 10.671], [4.377, 3.445, 6.784], [8.325, 4.834, 6.564], [2.793, 5.748, 6.931], [3.972, 4.904, 6.152], [1.731, 2.239, 8.854], [9.006, 8.667, 5.544], [4.766, 8.296, 14.085], [5.424, 9.184, 12.883], [6.05, 4.673, 8.792], [6.483, 9.573, 11.696], [5.438, 9.182, 6.62], [8.047, 7.608, 6.341], [8.058, 1.578, 6.987], [3.55, 0.552, 9.286], [3.524, 7.438, 10.721], [2.16, 9.079, 7.753], [0.265, 2.458, 6.792], [9.608, 6.411, 8.575], [4.755, 3.789, 8.344], [6.882, 4.018, 10.003], [2.984, 4.447, 13.013], [1.0, 9.946, 11.347], [3.973, 8.956, 5.945], [7.692, 2.719, 12.205], [6.451, 1.424, 6.864], [7.57, 10.586, 12.263], [3.977, 2.432, 14.773], [10.213, 9.863, 7.423], [6.979, 4.089, 11.682], [3.489, 2.496, 11.116], [1.187, 9.284, 5.345], [5.545, 6.148, 9.351], [5.566, 2.266, 15.266], [9.506, 5.06, 7.677], [9.358, 6.129, 10.077], [3.797, 4.023, 11.734], [5.422, 9.258, 8.263], [1.712, 4.614, 7.402], [3.032, 2.526, 6.67], [6.487, 8.022, 6.214], [5.645, 2.652, 6.152], [3.928, 6.264, 9.715], [9.346, 2.083, 6.126], [3.34, 6.514, 8.243], [2.411, 8.58, 6.217], [6.914, 4.845, 7.411], [9.036, 1.158, 14.063], [8.411, 7.38, 7.95], [0.565, 9.413, 9.89], [10.336, 9.76, 12.374], [2.607, 1.627, 10.056], [0.404, 7.352, 8.346], [8.251, 6.157, 5.627], [1.647, 2.975, 7.425], [6.047, 0.08, 6.061], [2.608, 7.615, 12.084], [5.942, 1.275, 8.397], [7.726, 1.421, 13.197], [10.173, 9.781, 5.802], [5.101, 0.125, 9.166], [8.738, 3.546, 5.642], [7.165, 8.339, 10.971], [0.667, 8.96, 8.367], [6.307, 1.45, 14.046], [2.377, 9.255, 11.961], [5.385, 1.259, 16.5], [9.474, 1.561, 19.825], [2.475, 4.496, 22.103], [9.472, 4.489, 22.109], [0.723, 0.354, 21.811], [0.728, 7.079, 23.204], [7.451, 8.107, 19.506], [5.958, 9.608, 19.972], [7.726, 5.604, 21.824], [9.476, 0.135, 18.117], [7.726, 0.355, 21.818], [5.977, 5.935, 23.635], [0.707, 3.076, 21.62], [4.224, 1.826, 23.204], [9.508, 9.168, 19.692], [2.473, 0.686, 23.621], [2.821, 6.908, 16.488], [5.972, 3.124, 23.588], [2.498, 9.444, 20.073], [2.483, 8.379, 23.567], [4.242, 8.328, 21.616], [0.719, 1.827, 23.203], [3.949, 4.274, 17.749], [4.233, 7.081, 23.204], [0.446, 6.48, 18.583], [9.479, 8.376, 23.581], [0.733, 3.983, 17.919], [2.479, 5.939, 23.627], [2.466, 3.126, 23.57], [5.978, 9.741, 22.1], [0.959, 8.216, 19.475], [9.475, 0.681, 23.629], [4.228, 0.355, 21.809], [5.983, 8.377, 23.579], [7.658, 2.75, 19.475], [5.939, 0.237, 18.092], [5.978, 4.49, 22.112], [2.777, 7.072, 19.154], [4.18, 3.214, 19.482], [7.822, 3.97, 17.96], [2.264, 5.428, 18.041], [5.97, 0.681, 23.627], [1.255, 8.607, 15.029], [5.656, 1.779, 19.332], [7.722, 1.827, 23.211], [3.931, 9.411, 14.919], [9.474, 9.74, 22.102], [7.757, 1.17, 18.065], [9.481, 5.934, 23.633], [4.232, 3.076, 21.623], [5.76, 7.064, 19.361], [4.23, 5.603, 21.819], [2.602, 8.83, 16.509], [2.069, 4.617, 15.842], [6.013, 4.187, 20.016], [1.519, 0.736, 14.693], [9.466, 3.124, 23.587], [7.72, 3.074, 21.626], [2.476, 9.745, 22.096], [10.823, 1.472, 17.696], [0.724, 5.602, 21.818], [4.226, 8.358, 19.545], [1.102, 9.244, 17.78], [0.634, 2.682, 19.512], [9.515, 4.18, 19.94], [9.561, 5.883, 16.084], [4.234, 9.42, 17.78], [9.44, 5.145, 17.99], [8.182, 6.68, 18.348], [0.722, 8.326, 21.618], [7.73, 7.081, 23.21], [10.257, 10.01, 14.498], [7.732, 8.325, 21.621], [6.065, 3.764, 15.441], [7.282, 9.158, 17.81], [5.73, 7.337, 14.913], [9.261, 8.117, 14.167], [3.335, 0.736, 13.395], [1.2, 6.912, 12.286], [4.282, 5.059, 15.004], [2.457, 4.414, 19.964], [7.671, 5.391, 12.267], [7.986, 7.705, 16.023], [5.378, 4.054, 12.114], [2.088, 2.361, 16.534], [9.026, 7.244, 12.002], [6.458, 5.398, 18.683], [9.324, 9.812, 16.253], [2.586, 2.027, 18.957], [0.876, 6.324, 14.76], [6.817, 7.666, 9.302]]}, "run_times": ["melt and quench of 2 cells with the learned potential PET-MAD, 64 runs (162 atoms): 2,010 to 5,324 s each on 4 vCPUs (AMD EPYC, Intel Xeon).", "r²SCAN relaxation, 127 runs (162 atoms): 122 to 1,111 s each on 16 vCPUs (AMD EPYC, Intel Xeon).", "HSE06 single point, 4 runs (162 atoms): 418 to 564 s each on 16 vCPUs (AMD EPYC)."]}